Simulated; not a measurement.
{"formula": "Na4B2O5", "space_group": "C2/c", "property": "Seebeck coefficient against doping and temperature", "of": {"carriers": "holes"}, "method": {"name": "Boltzmann equation at a constant relaxation time, on r²SCAN's bands with spin–orbit coupling", "program": "The DFT code and BoltzTraP2 26.3.1", "known_error": "In our only tests with gaps over 1 eV in r²SCAN, on three oxides and TiCoSb, whose gaps reach 2.2 eV, it fell short of all 14 measured coefficients, typically by a third."}, "notes": ["BoltzTraP2 interpolated the bands from 182 k-points that symmetry leaves distinct, and misses further points near the edges by about 2 meV.", "Each mass is that of one parabolic band with as many holes and the same conductivity or Seebeck coefficient.", "The values without an axis are for grains of all orientations side by side. In so low a symmetry the axes are the conductivity's principal ones, which are found anew at each doping and temperature.", "While one sign of carrier conducts, the coefficient depends on how the relaxation time changes with energy, and not on its length. The second set of values has scattering in proportion to the density of states, which in doped crystals missed measurements by more, nearly always falling short, and sometimes had the wrong sign.", "Doping only moves the Fermi level in the static crystal's bands, which is crude at 10²¹ per cm³. Phonon drag and polarons are left out, and whether the crystal can be so doped or so heated isn't calculated.", "The remaining notes are on the crystal's structure and ground state.", "The gap in r²SCAN is typically 20 to 30% too narrow, by our tests."], "caution": "Some of these results are doubtful; see the notes after them.", "values": {"net_doping_per_cm3": [1e+18, 1e+19, 1e+20, 1e+21], "seebeck_coefficient_microvolt_per_K": {"300 K": [838, 640, 442, 242], "600 K": [865, 667, 468, 267], "900 K": [878, 679, 480, 280]}, "seebeck_coefficient_with_scattering_by_density_of_states_microvolt_per_K": {"300 K": [872, 674, 476, 280], "600 K": [891, 693, 494, 293], "900 K": [893, 695, 496, 294]}, "seebeck_coefficient_by_axis_microvolt_per_K": {"best conducting": {"300 K": [830, 631, 433, 233], "600 K": [856, 657, 459, 258], "900 K": [870, 671, 473, 272]}, "second": {"300 K": [867, 669, 470, 272], "600 K": [886, 688, 489, 288], "900 K": [891, 692, 494, 292]}, "third": {"300 K": [832, 634, 436, 238], "600 K": [868, 670, 471, 271], "900 K": [888, 690, 492, 292]}}, "conductivity_over_relaxation_time_1e18_per_ohm_m_s": {"300 K": [0.002, 0.02, 0.2, 1.9], "600 K": [0.0016, 0.016, 0.16, 1.6], "900 K": [0.0014, 0.014, 0.14, 1.4]}, "conductivity_over_relaxation_time_by_axis_1e18_per_ohm_m_s": {"best conducting": {"300 K": [0.0041, 0.041, 0.41, 3.9], "600 K": [0.0032, 0.032, 0.31, 3.1], "900 K": [0.0026, 0.026, 0.26, 2.5]}, "second": {"300 K": [0.0014, 0.014, 0.14, 1.4], "600 K": [0.0014, 0.014, 0.14, 1.4], "900 K": [0.0013, 0.013, 0.13, 1.3]}, "third": {"300 K": [0.00042, 0.0042, 0.042, 0.4], "600 K": [0.00034, 0.0034, 0.034, 0.33], "900 K": [0.0003, 0.003, 0.03, 0.29]}}, "fermi_level_below_the_valence_band_top_eV": {"300 K": [-0.21, -0.15, -0.09, -0.02], "600 K": [-0.44, -0.33, -0.21, -0.08], "900 K": [-0.69, -0.51, -0.33, -0.15]}, "conductivity_mass_in_electron_masses": {"300 K": [14, 14, 14, 15], "600 K": [17, 17, 17, 18], "900 K": [20, 20, 20, 21]}, "seebeck_mass_in_electron_masses": {"300 K": [14, 14, 14, 14], "600 K": [8.9, 8.9, 8.9, 8.4], "900 K": [6.5, 6.5, 6.5, 6.2]}, "highest_power_factor_over_relaxation_time_1e10_W_per_m_K2_s": {"300 K": 11, "600 K": 11, "900 K": 11}, "doping_at_that_power_factor_per_cm3": {"300 K": 1e+21, "600 K": 1e+21, "900 K": 1e+21}, "seebeck_coefficient_at_that_power_factor_microvolt_per_K": {"300 K": 242, "600 K": 267, "900 K": 280}, "gap_of_these_bands_eV": 4.55}, "structure": {"cell": {"a": 10.605, "b": 7.965, "c": 6.213, "beta": 110.46}, "sites": [["Na", "8f", 0.133, 0.0368, 0.4226], ["Na", "8f", 0.1417, 0.3267, 0.7734], ["B", "8f", 0.0914, 0.3377, 0.1669], ["O", "4e", 0, 0.4279, 0.25], ["O", "8f", 0.0452, 0.197, 0.0397], ["O", "8f", 0.2167, 0.4021, 0.2152]], "relaxed_in": "r²SCAN", "starting_structure": "a measured one from the Crystallography Open Database"}, "ground_state": {"method": "r²SCAN", "program": "dft", "energy_above_hull_meV_per_atom": 0, "magnetic_order": "none"}, "notes_on_the_results": {"notes": ["The holes are so heavy that they may hop rather than move in bands, which the calculation assumes.", "The bands have a gap of 4.55 eV, against a gap of 4.55 eV without spin–orbit coupling.", "Within 0.3 eV of their top, the valence bands have maxima at the zone-boundary point k = (0.5, 0.5, −0.5) (one valley), at the zone-boundary point k = (0, 0, 0.5) (one valley, 0.01 eV lower) and at the zone-boundary point k = (1, 0, 0) (one valley, 0.23 eV lower). Here k is in the reciprocal axes of the conventional cell. Valleys with a barrier of under 15 meV between them count as one.", "The highest power factor is sought among the dopings of 10¹⁷ to 10²¹ per cm³ that give the coefficient the carriers' own sign, and leave the Fermi level within 0.5 eV of the gap. At 300, 600 and 900 K it is still rising at one of those limits."]}, "run_times": {"this_property": ["r²SCAN+SOC single point with band energies, 3 runs (22 atoms, 36 k-points): from 21 s (bands at 42 k-points) to 38 s (bands at 126 k-points) on 16 vCPUs (AMD EPYC), summing to 83 s.", "BoltzTraP2, band interpolation and Boltzmann transport (22 atoms, 11 bands, 182 irreducible k-points): 5 s on 4 vCPUs (Intel Xeon).", "BoltzTraP2, band interpolation and search for valleys (22 atoms, 11 bands, 182 irreducible k-points): 3 s on 4 vCPUs (Intel Xeon).", "Together these used 23 vCPU-minutes."]}}